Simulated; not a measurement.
{"formula": "BaCu2AlS4", "space_group": "I222", "property": "electric field gradients and quadrupole couplings", "method": {"name": "r²SCAN", "program": "dft", "known_error": "In our tests on 74 crystals, none a known magnet or with a U, 83 quadrupole couplings lay typically 10% from the measured ones, but small ones can be far off, and in four salts with nearly degenerate d orbitals Fe's Mössbauer splittings were mostly 1.6 to 3 times too large."}, "notes": ["The gradients are for atoms at rest. Vzz is the tensor's principal value of largest size. A coupling is the size of eQVzz/h, for the isotope's tabulated quadrupole moment Q (Stone, IAEA, INDC(NDS)-0833, 2021).", "The gradients are those of the magnetic state, whose order, uneven filling of the orbitals or slight distortion can give a site a gradient or an asymmetry that the structure's symmetry forbids. Where it makes a site's atoms differ, the largest is given. An NQR line leaves out the hyperfine field of that order, which would split it."], "caution": "Some of these results are doubtful; see the notes after them.", "values": {"sites": {"Ba": {"Vzz_1e21_V_per_m2": 4.92, "asymmetry": 0.04, "isotope": "137Ba", "quadrupole_coupling_size_MHz": 28.1, "highest_NQR_line_MHz": 14.0}, "Cu": {"Vzz_1e21_V_per_m2": 4.11, "asymmetry": 0.76, "Vzz_axis": "along c", "isotope": "63Cu", "quadrupole_coupling_size_MHz": 21.9, "highest_NQR_line_MHz": 11.9}, "Al": {"Vzz_1e21_V_per_m2": -0.2, "asymmetry": 0.65, "isotope": "27Al", "quadrupole_coupling_size_MHz": 0.701, "highest_NQR_line_MHz": 0.196}, "S": {"Vzz_1e21_V_per_m2": -7.33, "asymmetry": 0.74, "isotope": "33S", "quadrupole_coupling_size_MHz": 12.3, "highest_NQR_line_MHz": 6.69}}}, "structure": {"cell": {"a": 6.259, "b": 7.127, "c": 7.968}, "sites": [["Ba", "2a", 0, 0, 0], ["Cu", "4j", 0, 0.5, 0.1593], ["Al", "2c", 0, 0, 0.5], ["S", "8k", 0.2149, 0.1784, 0.3382]], "relaxed_in": "r²SCAN", "starting_structure": "a calculated one from the Alexandria database"}, "ground_state": {"method": "r²SCAN", "program": "dft", "energy_above_hull_meV_per_atom": 78, "magnetic_order": "antiferromagnetic", "kind_of_order_is_decided_in_this_method": false}, "notes_on_the_results": {"notes": ["By Löwdin's projections, Cu's d orbitals hold 9.65 electrons, and dxy + dx²−y² − (dxz + dyz)/2 − dz² is −0.09, with z along the axis of Vzz. These counts move charge from anions to cations, so they compare only between sites with like neighbours, and to about 0.03 electron. A positive imbalance makes Vzz more positive, but uneven p orbitals, which aren't counted, often outweigh it.", "At Ba, Al and S, a coarser mesh of k-points may change the gradient by up to a quarter, or by 0.04 × 10²¹ V/m² where it is small.", "The remaining notes are on the crystal's structure and ground state.", "The magnetic order is undecided, since the lowest states are too close to rank with confidence. DFT often gives a metal weak moments that the real one lacks, so this one's may not be real.", "The ground state's bands, in r²SCAN, touch or overlap only slightly, and that functional can close a real gap."]}, "run_times": {"this_property": ["r²SCAN single point with electric field gradients, 2 runs (16 atoms, spin-polarised): 41 s (560 k-points) and 41 s (280 k-points) on 16 vCPUs (AMD EPYC).", "r²SCAN single point (16 atoms, 256 k-points, spin-polarised): 49 s on 16 vCPUs (AMD EPYC).", "Together these used 35 vCPU-minutes."]}}